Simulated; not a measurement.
{"formula": "Sn", "space_group": "P6_3/mmc", "property": "Mössbauer parameters", "of": {"nucleus": "119Sn"}, "method": {"name": "r²SCAN", "program": "dft", "known_error": "These runs use's own PAW data, which differ from the ground state's."}, "notes": ["The parameters are for atoms at rest. Velocities are for the γ ray of 23.87 keV. The splitting has the sign of eQVzz, for the excited level's tabulated quadrupole moment Q of −132 mb (Stone, IAEA, INDC(NDS)-0833, 2021).", "The isomer shift is against CaSnO₃ or SnO₂, from the density at the nucleus by a straight line that is fitted to the measured shifts of 27 sites. How well it ranks similar crystals hasn't been tested.", "Spin–orbit coupling is left out, which can move the gradients at and beside Sn. In our tests it moved some heavy elements' by next to nothing, and Bi's in Bi₂Se₃ by over half."], "caution": "The crystal's structure or ground state is in some doubt; see the notes after the results.", "structure": {"cell": {"a": 4.629, "c": 7.623}, "sites": [["Sn", "4f", "1/3", "2/3", 0.0629]], "relaxed_in": "r²SCAN", "starting_structure": "a calculated one from the Alexandria database"}, "values": {"sites": {"Sn": {"isomer_shift_mm_per_s": 1.98, "quadrupole_splitting_mm_per_s": -0.08, "Vzz_1e21_V_per_m2": 0.94, "asymmetry": 0, "Vzz_axis": "along c (towards a neighbouring Sn)"}}}, "ground_state": {"method": "r²SCAN", "program": "dft", "energy_above_hull_meV_per_atom": 17, "magnetic_order": "none"}, "notes_on_the_results": {"notes": ["By Löwdin's projections in the DFT code, Sn's valence shell holds 1.37 s and 2.62 p electrons, of which the p orbital along the axis of Vzz holds 0.87 electrons, and the two across it 0.87 each on average. These counts move charge from anions to cations, so they compare only between sites with like neighbours, and to about 0.03 electron. In our tests an imbalance of under 0.2 electron followed the gradient poorly. In a few test crystals an s electron was worth about +3.6 mm/s of shift, and a p electron −0.4.", "The remaining notes are on the crystal's structure and ground state.", "Another structure of this formula, a measured one (COD 9008568) in space group Fd-3m, lies 17 meV per atom below the crystal.", "The ground state's bands, in r²SCAN, touch or overlap only slightly, and that functional can close a real gap."]}, "run_times": {"this_property": ["r²SCAN single point with electric field gradients (4 atoms, 8,640 k-points): 24 s on 4 vCPUs (AMD EPYC).", "r²SCAN single point with electric field gradients on a coarser k-mesh as a check (4 atoms, 3,300 k-points): 20 s on 4 vCPUs (Intel Xeon).", "r²SCAN single point (4 atoms, 320 k-points): 4 s on 4 vCPUs (AMD EPYC).", "Together these used 3.2 vCPU-minutes."]}}